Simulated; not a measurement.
{"formula": "Na3LiPt2O6", "space_group": "C2/m", "property": "refractive index and optical absorption", "method": {"name": "r²SCAN by independent particles, moved to HSE06's gap, without excitons, local fields, phonons or spin–orbit coupling", "program": "dft", "known_error": "In our tests on 54 crystals with direct gaps over 1.2 eV, it missed the refractive index measured below the gap by 3% on average, while Abbe numbers were about a quarter too high, and absorption near the edge was often only half the measured."}, "notes": ["If p, d or f levels of Pt form a band edge, spin–orbit coupling mixes them, which can brighten a weak or forbidden transition, though not one that parity forbids.", "If this gap lies between the filled and the empty d levels of Pt, excitations within that shell can absorb light far below it.", "The onsets share the error of HSE06's gap. We have no test on such crystals, and in our tests on nine compounds of Pd, Pt or Ir without moments, none an oxide, fluoride or chloride, HSE06 missed the measured gap by 0.3 eV on average, either way.", "Coordinates of k are in the reciprocal axes of the conventional cell.", "The remaining notes are on the crystal's structure and ground state.", "In our tests on compounds of Rh, Ir, Pd, Pt or Au with oxygen or a halogen, the gap in r²SCAN was typically 30 to 50% narrower than HSE06's, which may itself be too wide."], "caution": "Some of these results are doubtful; see the notes after them.", "structure": {"cell": {"a": 5.346, "b": 9.259, "c": 5.479, "beta": 109}, "sites": [["Na", "2a", 0, 0, 0], ["Na", "4g", 0, 0.3397, 0], ["Li", "2d", 0, 0.5, 0.5], ["Pt", "4h", 0, 0.1668, 0.5], ["O", "4i", 0.2225, 0, 0.7034], ["O", "8j", 0.2413, 0.3267, 0.7042]], "relaxed_in": "r²SCAN", "starting_structure": "a calculated one from the Alexandria database"}, "values": {"refractive_index_at_long_wavelengths": 2.17, "electronic_permittivity": 4.7, "refractive_index_at_589_nm": 2.25, "refractive_index_at_589_nm_by_polarisation": {"perpendicular to the ab plane": 2.08, "along b": 2.33, "along a": 2.34}, "birefringence_at_long_wavelengths": 0.226, "birefringence_at_589_nm": 0.26, "abbe_number": 19, "onset_of_direct_absorption_at_1_per_μm_eV": 3.81, "onset_above_band_gap_eV": 0.27, "onset_of_direct_absorption_at_10_per_μm_eV": 4.02, "direct_absorption_at_589_nm_per_μm": 0, "efficiency_of_an_ideal_solar_cell_0.5_μm_thick_by_direct_absorption_percent": 0.2}, "ground_state": {"method": "r²SCAN", "program": "dft", "energy_above_hull_meV_per_atom": 0, "magnetic_order": "none"}, "notes_on_the_results": {"notes": ["Every transition is moved up by 1.32 eV, which makes the least direct gap 3.78 eV, as in HSE06. The band gap in HSE06 is 3.54 eV, and without phonons nothing is absorbed between the two.", "The transition across r²SCAN's least direct gap, at a point near k = (0.13, 0.96, 0.3), is weak: its Kane energy 2|p|²/m is 0.11 eV, as a mean over polarisations. The first transition at that point whose mean Kane energy is 1 eV or more lies 1.98 eV higher.", "The polarisations' onsets lie close together: their spread, from where one reaches 1 per μm to where all do, is 0.06 eV.", "Up to 11 eV, the mean ε₂, smoothed by 0.1 eV, has 6 peaks, of which the lowest in energy and the most prominent are 3.4 at 4.4 eV, 9.9 at 6.6 eV, 9.7 at 7.1 eV and 3.7 at 8.7 eV.", "Spin–orbit coupling, which is left out, narrows the least direct gap by 0.11 eV, and may move the onsets by as much."]}, "run_times": {"this_property": ["HSE06 single point with band energies (12 atoms, 84 k-points, bands at 6 k-points): 19 s on 16 vCPUs (Intel Xeon).", "r²SCAN single point with independent-particle optics (12 atoms, 135 k-points, 92 bands, k·p interpolation between the k-points): 59 s on 4 vCPUs (Intel Xeon).", "r²SCAN single point with independent-particle optics (12 atoms, 135 k-points, 1 k-point for the optics, 27 empty bands): 17 s on 4 vCPUs (Intel Xeon).", "Together these used 10 vCPU-minutes."]}}